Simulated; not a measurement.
{"formula": "C9H12N4O4S", "space_group": "P-1", "property": "spin–orbit splittings at the band edges", "method": {"name": "r²SCAN with spin–orbit coupling", "program": "dft", "known_error": "In our tests on 11 semiconductors with no atom heavier than tellurium, r²SCAN's split-off energies were typically 5% under the measured ones (in Carrier and Wei, arXiv:cond-mat/0403409), while its gaps are usually too narrow, and its spin splittings have had only one test against measurement (Sakano et al., arXiv:1205.3005)."}, "notes": ["The bands, and so the gap, were made self-consistent with spin–orbit coupling, with no atom moved.", "The crystal has an inversion, which with time reversal keeps every level twofold, so no band's spins are split.", "Coordinates of k are in the reciprocal axes of the conventional cell.", "The remaining notes are on the crystal's structure and ground state.", "In a crystal of molecules, the gap in r²SCAN+rVV10 was typically 35 to 45% narrower than by G₀W₀ in our tests."], "structure": {"cell": {"a": 7.773, "b": 8.744, "c": 9.43, "alpha": 65.66, "beta": 83.31, "gamma": 81.8}, "sites": [["C", "2i", 0.1363, 0.3612, 0.4248], ["C", "2i", 0.1785, 0.275, 0.9504], ["C", "2i", 0.2324, 0.8719, 0.1038], ["C", "2i", 0.2879, 0.5121, 0.7187], ["C", "2i", 0.2897, 0.9554, 0.474], ["C", "2i", 0.2891, 0.5451, 0.2047], ["C", "2i", 0.2949, 0.9926, 0.9625], ["C", "2i", 0.3052, 0.7197, 0.0984], ["C", "2i", 0.353, 0.7723, 0.5168], ["H", "2i", 0.0142, 0.3721, 0.4907], ["H", "2i", 0.1151, 0.5289, 0.8935], ["H", "2i", 0.128, 0.2853, 0.3594], ["H", "2i", 0.1464, 0.8918, 0.1937], ["H", "2i", 0.1504, 0.9786, 0.4563], ["H", "2i", 0.242, 0.3082, 0.503], ["H", "2i", 0.3136, 0.9928, 0.5665], ["H", "2i", 0.327, 0.7258, 0.4313], ["H", "2i", 0.3476, 0.2234, 0.795], ["H", "2i", 0.358, 0.0324, 0.3653], ["H", "2i", 0.4724, 0.6742, 0.9199], ["H", "2i", 0.4917, 0.745, 0.5355], ["O", "2i", 0.1649, 0.5316, 0.3181], ["O", "2i", 0.2601, 0.679, 0.6641], ["O", "2i", 0.3816, 0.4321, 0.6541], ["O", "2i", 0.3775, 0.4245, 0.1905], ["N", "2i", 0.1935, 0.4437, 0.859], ["N", "2i", 0.2745, 0.1674, 0.8971], ["N", "2i", 0.3972, 0.9211, 0.8766], ["N", "2i", 0.402, 0.7561, 0.962], ["S", "2i", 0.0461, 0.2246, 0.1119]], "relaxed_in": "r²SCAN+rVV10", "starting_structure": "a measured one from the Crystallography Open Database"}, "values": {"r²SCAN_gap_without_the_coupling_eV": 3.08, "r²SCAN_gap_with_the_coupling_eV": 3.08, "valence_top_at": "near k = (−0.25, 0.21, 0.33)", "conduction_bottom_at": "zone-boundary point k = (0.5, 0, 0.5)", "valence_spin_splitting_meV": 0, "valence_spin_splitting_coefficient_α_eV_Å": 0, "conduction_spin_splitting_meV": 0, "conduction_spin_splitting_coefficient_α_eV_Å": 0}, "ground_state": {"method": "r²SCAN+rVV10", "program": "dft", "energy_above_hull_meV_per_atom": 214, "magnetic_order": "none"}, "notes_on_the_results": {"notes": ["Without the coupling, neither edge is a threefold level that lies clear of the other bands, so no split-off energy is given.", "The remaining notes are on the crystal's structure and ground state.", "Its volume ends 7% smaller than in the measured structure from which it began. The calculation leaves out thermal and zero-point expansion."]}, "run_times": {"this_property": ["r²SCAN single point, 2 runs (60 atoms): 6 s (3×3×3 k-mesh) and 29 s (72 k-points) on 16 vCPUs.", "r²SCAN single point with band energies, 3 runs (60 atoms, 3×3×3 k-mesh): from 18 s (bands at 15 k-points) to 35 s (bands at 77 k-points) on 16 vCPUs (Intel Xeon), summing to 81 s.", "r²SCAN+SOC single point with band energies (60 atoms, 3×3×3 k-mesh, with a search for the band edges over many further k-points): 51 s on 16 vCPUs (Intel Xeon).", "Together these used 45 vCPU-minutes."]}}